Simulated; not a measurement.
{"formula": "AlV3O9", "space_group": "C2/c", "property": "surface energy and band edges", "of": {"face": "(1 0 0)", "termination": "half a plane of Al, with O at 0.19 Å beneath it as cut"}, "method": {"name": "r²SCAN on a slab, with HSE06 for the band edges that are marked so", "program": "dft", "known_error": "In our tests on ten faces, ionisation energies were on average 0.4 eV off in HSE06 and 0.8 in r²SCAN, and up to 1.1 and 1.7 too low (MgO), and seven faces' affinities 0.3 and 0.4 eV off on average, and up to 0.9 and 1.2; the surface energy is untested."}, "notes": ["The band edges are the crystal's own, and leave out the face's states in the gap.", "The cut leaves half of one plane on each side, and a face that ends in a whole plane can have very different values.", "The cut breaks 8.9 Al–O (1.88 to 1.92 Å) bonds per nm², for the two new faces together.", "The slab is bare and stoichiometric. A learned potential (PET-OMat) chose its cut and starting positions, from which r²SCAN relaxed it, with its middle held. A reconstruction may have been missed.", "The remaining notes are on the crystal's structure and ground state.", "In our tests on thirteen oxides of pentavalent V, the gap in r²SCAN was from 13% narrower than the measured one to 30% wider, and more often wider."], "caution": "Some of these results are doubtful; see the notes after them.", "structure": {"cell": {"a": 13.834, "b": 6.854, "c": 9.838, "beta": 125.85}, "sites": [["Al", "4c", 0.25, 0.25, 0], ["V", "4e", 0, 0.4858, 0.25], ["V", "8f", 0.1248, 0.1031, 0.1823], ["O", "4a", 0, 0, 0], ["O", "8f", 0.0734, 0.3337, 0.1939], ["O", "8f", 0.1033, 0.3762, 0.9076], ["O", "8f", 0.1693, 0.0355, 0.8476], ["O", "8f", 0.2333, 0.1294, 0.1586]], "relaxed_in": "r²SCAN", "starting_structure": "a calculated one from the Alexandria database", "slab": {"atoms": 78, "thickness_A": 16.8, "surface_cell": {"a": 6.85, "b": 9.84, "gamma": 90.0}}}, "values": {"surface_energy_J_per_m2": 0.69, "ionisation_energy_eV": 8.49, "electron_affinity_eV": 5.75, "ionisation_energy_hse06_eV": 9.28, "electron_affinity_hse06_eV": 5.38, "gap_at_face_eV": 2.5, "filled_surface_states_above_valence_top_eV": 0.24, "tensile_surface_stress_averaged_over_directions_N_per_m": -0.5, "outer_atoms_move_out_from_slab_middle_A": {"Al": -1.38}}, "ground_state": {"method": "r²SCAN", "program": "dft", "energy_above_hull_meV_per_atom": 7, "magnetic_order": "none"}, "notes_on_the_results": {"notes": ["Relaxing forms new Al–O bonds of 1.90 Å in place of severed ones.", "It moves Al atoms by up to 1.8 Å, so the values are of a face that has rearranged, and may no longer end as it was cut."]}, "run_times": {"this_property": ["The learned potential PET-OMat, first guess at the structure, which DFT may not use (26 atoms): 9 s on 4 vCPUs (Intel Xeon).", "The learned potential PET-OMat, screening and relaxations of candidate slabs, 5 runs: from 3.9 min (at most 128 atoms, 1 face) to 15 min (at most 128 atoms, 13 faces) on 16 vCPUs, summing to 40 min.", "r²SCAN single point, 13 runs: from 15 s (52 atoms, 24 k-points) to 7.9 min (130 atoms, 35 k-points, cell with vacuum) on 16 vCPUs, summing to 17 min.", "r²SCAN single point, 4 runs: from 15 s (26 atoms, 30 k-points) to 37 s (52 atoms, 4 k-points, cell with vacuum) on 4 vCPUs (AMD EPYC), summing to 91 s.", "r²SCAN relaxation in a fixed cell, 6 runs (6 k-points, cell with vacuum): from 29 s (52 atoms, 8 steps) to 2.5 min (130 atoms, 8 steps) on 16 vCPUs (AMD EPYC), summing to 7.9 min.", "r²SCAN single point with band energies, 3 runs (cell with vacuum): from 53 s (78 atoms, 9 k-points, bands at 14 k-points) to 2.5 min (156 atoms, 6 k-points, bands at 17 k-points) on 16 vCPUs (AMD EPYC), summing to 5.6 min.", "r²SCAN single point with band energies, 2 runs (26 atoms, bands at 1 k-point): 12 s (3×3×3 k-mesh) and 13 s (30 k-points) on 4 vCPUs (AMD EPYC).", "HSE06 single point with band energies (26 atoms, 30 k-points, bands at 2 k-points): 99 s on 16 vCPUs (Intel Xeon).", "HSE06 single point, 3 runs (cell with vacuum): from 60 s (52 atoms, 4 k-points) to 2.5 min (104 atoms, 2 k-points) on 16 vCPUs, summing to 5.8 min.", "Together these used 21 vCPU-hours.", "These runs were for 4 cuts of its faces together."]}}